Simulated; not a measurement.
{"formula": "NaInI4", "space_group": "P2_1/c", "property": "surface energy and band edges", "of": {"face": "(0 1 0)", "termination": "2 I (out of 3 I), with I at 1.06 Å, In at 1.18 Å, I (out of 3 I) at 1.44 Å and 2 Na at 2.60 Å beneath it as cut"}, "method": {"name": "r²SCAN+rVV10 on a slab, with HSE06 for the band edges that are marked so", "program": "dft", "known_error": "In our tests on ten faces, ionisation energies were on average 0.4 eV off in HSE06 and 0.8 in r²SCAN, and up to 1.1 and 1.7 too low (MgO), and seven faces' affinities 0.3 and 0.4 eV off on average, and up to 0.9 and 1.2; the surface energy is untested."}, "notes": ["The cut isn't flat, but goes round some atoms.", "The cut breaks 1.5 Na–I (3.21 Å) bonds per nm², for the two new faces together.", "The slab is bare and stoichiometric. A learned potential (PET-OMat) chose its cut and starting positions, from which r²SCAN+rVV10 relaxed it, with its middle held. A reconstruction may have been missed.", "The remaining notes are on the crystal's structure and ground state.", "The gap of a halide in r²SCAN+rVV10 is typically 25 to 35% too narrow, by our tests.", "With spin–orbit coupling a gap in r²SCAN+rVV10 is usually too narrow, so it needn't be nearer the real one than the gap without."], "caution": "The crystal's structure or ground state is in some doubt; see the notes after the results.", "structure": {"cell": {"a": 8.474, "b": 7.546, "c": 15.389, "beta": 92.57}, "sites": [["Na", "4e", 0.1443, -0.001, 0.3718], ["In", "4e", 0.3021, 0.688, 0.0986], ["I", "4e", 0.0556, 0.6498, 0.6803], ["I", "4e", 0.1928, 0.1534, 0.5684], ["I", "4e", 0.3239, 0.6609, 0.4391], ["I", "4e", 0.4319, 0.2041, 0.2971]], "relaxed_in": "r²SCAN+rVV10", "starting_structure": "a measured one from the Crystallography Open Database", "slab": {"atoms": 72, "thickness_A": 22.6, "surface_cell": {"a": 8.47, "b": 15.39, "gamma": 92.6}}}, "values": {"surface_energy_J_per_m2": 0.13, "ionisation_energy_eV": 6.75, "electron_affinity_eV": 4.05, "ionisation_energy_hse06_eV": 7.12, "electron_affinity_hse06_eV": 3.85, "gap_at_face_eV": 2.71, "tensile_surface_stress_averaged_over_directions_N_per_m": 0.0, "outer_atoms_move_out_from_slab_middle_A": {"I": {"least": -0.1, "greatest": 0.03}}}, "ground_state": {"method": "r²SCAN+rVV10", "program": "dft", "energy_above_hull_meV_per_atom": 0, "magnetic_order": "none"}, "notes_on_the_results": {"notes": ["The values leave out spin–orbit coupling, which takes the crystal's gap from 2.71 to 2.45 eV, and can move both band edges.", "The remaining notes are on the crystal's structure and ground state.", "The ground state's band edges weren't searched for again with spin–orbit coupling, so its gap with that may be too wide."]}, "run_times": {"this_property": ["The learned potential PET-OMat, first guess at the structure, which DFT may not use (24 atoms): 11 s on 4 vCPUs (AMD EPYC).", "The learned potential PET-OMat, screening and relaxations of candidate slabs, 3 runs (at most 128 atoms): from 71 s (1 face) to 9.2 min (14 faces) on 16 vCPUs (AMD EPYC), summing to 13 min.", "r²SCAN+rVV10 relaxation in a fixed cell, 6 runs (cell with vacuum): from 31 s (24 atoms, 6 k-points, 10 steps) to 5.4 min (120 atoms, 3 k-points, 15 steps) on 16 vCPUs, summing to 15 min.", "r²SCAN+rVV10 single point, 11 runs: from 7 s (24 atoms, 18 k-points) to 91 s (120 atoms, 3 k-points, cell with vacuum) on 16 vCPUs, summing to 5.8 min.", "r²SCAN+rVV10 single point (24 atoms, 4 k-points, cell with vacuum): 57 s on 4 vCPUs (Intel Xeon).", "r²SCAN+rVV10 single point with band energies, 4 runs: from 12 s (24 atoms, 12 k-points, bands at 1 k-point) to 6.9 min (120 atoms, 3 k-points, bands at 10 k-points, cell with vacuum) on 16 vCPUs, summing to 12 min.", "r²SCAN+rVV10 single point with band energies (24 atoms, 8 k-points, bands at 1 k-point): 31 s on 4 vCPUs (Intel Xeon).", "HSE06 single point with band energies (24 atoms, 8 k-points, bands at 1 k-point): 61 s on 32 vCPUs (Intel Xeon).", "HSE06 single point, 3 runs (cell with vacuum): from 76 s (24 atoms, 4 k-points) to 4.1 min (72 atoms, 2 k-points) on 16 vCPUs, summing to 9.2 min.", "Together these used 15 vCPU-hours.", "These runs were for 3 cuts of its faces together."]}}